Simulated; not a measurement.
{"formula": "TiPd3", "space_group": "P6_3/mmc", "property": "relaxed structure and ground state", "method": {"name": "rev-vdW-DF2", "program": "VASP 6.6.1", "in_general": "The crystal is relaxed with density functional theory in VASP, a plane-wave PAW code, using rev-vdW-DF2, a nonlocal van der Waals functional, with spin. DFT starts from a learned potential's guess (PET-MAD or PET-OMat) where that lies near the starting structure, and from the starting structure too where the guess goes far. A few collinear magnetic orders are tried wherever a moment survives, and the relaxation keeps the starting symmetry unless such an order lowers it. All this is at 0 K, for perfectly ordered crystals, without zero-point energy, spin–orbit coupling or a Hubbard U. VASP gives the energies, forces and stresses, and our own optimiser moves the atoms and the cell, with the stress corrected for the finite cutoff."}, "values": {"volume_Å3_per_atom": 14.81, "density_g_per_cm3": 10.29, "formation_energy_eV_per_atom": -0.667, "band_gap_eV": 0.0, "magnetic_order": "none"}, "structure": {"cell": {"a": 5.512, "c": 9.003}, "sites": [["Ti", "2a", 0, 0, 0], ["Ti", "2c", "1/3", "2/3", 0.25], ["Pd", "6g", 0.5, 0, 0], ["Pd", "6h", 0.8336, 0.6672, 0.25]], "relaxed_in": "rev-vdW-DF2", "starting_structure": "a calculated one from the Materials Project", "before_relaxation": {"space_group": "P6_3/mmc", "cell": {"a": 5.514, "c": 8.99}, "sites": [["Ti", "2a", 0, 0, 0], ["Ti", "2c", "1/3", "2/3", 0.25], ["Pd", "6g", 0.5, 0, 0], ["Pd", "6h", 0.8335, 0.667, 0.25]]}}, "notes_on_the_results": {"notes": ["Relaxed TiPd₃: space group P6_3/mmc, 16 atoms in the primitive cell, 14.81 Å³ per atom, 10.29 g/cm³", "Neighbours: Ti1 has 12 Pd (6 at 2.75 and 6 at 2.76 Å) [cuboctahedron]. Ti2 has 12 Pd at 2.76 Å [anticuboctahedron]. Pd1 has 8 Pd at 2.76 Å and 4 Ti at 2.76 Å [cuboctahedron]. Pd2 has 8 Pd (2 at 2.75 and 6 at 2.76 Å) and 4 Ti (2 at 2.75 and 2 at 2.76 Å) [anticuboctahedron]. The shortest Ti–Ti distance is 3.90 Å.", "Formation energy: −0.667 eV per atom, from ω-Ti (space group P6/mmm; rev-vdW-DF2 puts this form 11 meV per atom lower than hcp Ti) and fcc Pd (space group Fm-3m, ferromagnetic in rev-vdW-DF2, unlike the real metal).", "Magnetism: no moments. No lower state came from starting with parallel spins.", "Band gap (rev-vdW-DF2): none, so it is a metal. The density of states at the Fermi level, averaged over about 0.1 eV, is 0.34 per eV per atom."]}, "run_times": {"this_calculation": ["VASP, rev-vdW-DF2 single point, 4 runs (16 atoms): from 1.9 min (32 k-points, spin-polarised, light settings) to 3.6 min (245 k-points) on 32 vCPUs, summing to 12 min.", "The learned potential PET-OMat, finite-difference Hessian to precondition DFT's relaxation, 2 runs (16 atoms): 9 to 10 s each on 4 vCPUs (AMD EPYC).", "VASP, rev-vdW-DF2 relaxation, 2 runs (16 atoms, 3 steps): 7.9 min (245 k-points) and 9.9 min (144 k-points) on 32 vCPUs (AMD EPYC).", "VASP, rev-vdW-DF2 single point with band energies (16 atoms, 245 k-points, bands at 64 k-points): 7.1 min on 32 vCPUs (AMD EPYC).", "Together these used 20 vCPU-hours."]}}